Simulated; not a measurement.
{"formula": "Rb2NpO5", "space_group": "P4/mmm", "property": "relaxed structure and formation energy", "method": {"name": "r²SCAN", "program": "dft", "known_error": "On compounds of Pa to Cm in our tests, with or without rVV10, it missed over 50 measured formation enthalpies by 0.07 to 0.08 eV per atom and 147 volumes by 2.2% on average."}, "notes": ["A learned potential took the relaxation's first steps, and DFT finished it. No distortion of lower symmetry was looked for, except any that an order of spins or orbitals brings, so the crystal may be unstable against one.", "The values with spin–orbit coupling rest on a further run, with no atom moved and the spins started along c. All the others leave it out. With Pa to Cm we haven't tested the coupling's effect on the formation energy against measurement, and it can differ much between functionals and between programs.", "The hull is built from a list of measured and predicted phases of these elements, in the same method. Most of those were relaxed by a learned potential and then loosely by DFT, which in a few left the potential's cell as it was.", "In our tests the cohesive energies of Th to Cm missed by up to 1 eV per atom.", "The states at the Fermi level are averaged over about 0.1 eV.", "A label such as O1 counts that element's sites, in the structure's order.", "The formation energy is relative to bcc Rb, α-Np and O₂ molecules.", "Our list of phases has no other structure of this formula, so none was compared.", "Neptunium has no stable isotope, so this crystal is radioactive.", "Without a U, r²SCAN can turn an insulating oxide or halide with moments into a metal.", "r²SCAN can give a metal moments that are too large, or that the real one lacks, and can choose the wrong order."], "caution": "Some of these results are doubtful; see the notes after them.", "values": {"formation_energy_eV_per_atom": -2.22, "energy_above_hull_meV_per_atom": 153, "cohesive_energy_eV_per_atom": 4.73, "band_gap_eV": 0.0, "states_at_fermi_level_per_eV_per_atom": 0.4, "unenhanced_sommerfeld_coefficient_mJ_per_K2_per_mol_of_atoms": 0.94, "density_g_per_cm3": 4.73, "volume_Å3_per_atom": 21.41, "magnetic_order": "antiferromagnetic", "kind_of_order_is_decided_in_this_method": false, "net_moment_μB_per_formula_unit": 0.0, "formation_energy_with_spin_orbit_eV_per_atom": -2.302, "band_gap_with_spin_orbit_eV": 0.0, "states_at_fermi_level_with_spin_orbit_per_eV_per_atom": 0.63, "dimensions_of_bonding": 3, "is_polar": false, "nearest_neighbours_Å": {"Np–O": 1.88, "Rb–O": 3.12}, "neighbours": {"Rb": "10 O (8 at 3.12 and 2 at 3.14 Å)", "Np": "6 O (4 at 1.88 and 2 at 2.17 Å) [NpO₆ octahedron, uneven bonds]", "O1": "2 Np at 2.17 Å (180° apart) and 4 Rb at 3.14 Å", "O2": "1 Np at 1.88 Å and 4 Rb at 3.12 Å"}, "shortest_distances_of_other_pairs_Å": {"Rb–Np": 3.82}, "lowest_mixture_of_other_formulas": [{"formula": "Rb2NpO4", "space_group": "I4/mmm", "share_of_atoms": 0.875, "formation_energy_eV_per_atom": -2.708, "structure_is_from": "the Materials Project"}, {"formula": "O2", "space_group": "C2/m", "share_of_atoms": 0.125, "formation_energy_eV_per_atom": -0.028, "structure_is_from": "the Materials Project"}], "energy_above_that_mixture_meV_per_atom": 153}, "structure": {"cell": {"a": 6.29, "c": 4.331}, "sites": [["Rb", "2e", 0, 0.5, 0.5], ["Np", "1a", 0, 0, 0], ["O", "1b", 0, 0, 0.5], ["O", "4j", 0.2117, 0.2117, 0]], "relaxed_in": "r²SCAN", "before_relaxation": {"source": "a calculated one from the Alexandria database", "space_group": "P4/mmm", "cell": {"a": 6.453, "c": 4.337}, "sites": [["Rb", "2e", 0, 0.5, 0.5], ["Np", "1a", 0, 0, 0], ["O", "1b", 0, 0, 0.5], ["O", "4j", 0.2094, 0.2094, 0]]}}, "notes_on_the_results": {"notes": ["Through its 6 O, Np shares corners with 2 Np (Np–O–Np 180°). That count leaves out Rb.", "The magnetic order is undecided, since the lowest states are too close to rank with confidence.", "Spin–orbit coupling's change in the states at the Fermi level is so large that it may come from a sharp peak in the density of states, and is then unreliable.", "The moments vanish in a run with spin–orbit coupling, so the magnetic order that is given may exist only without it."]}, "run_times": {"relaxation_and_ground_state": ["The learned potential PET-OMat, first guess at the structure, which DFT may not use (8 atoms): 8 s on 4 vCPUs (AMD EPYC).", "r²SCAN single point, 14 runs: from 12 s (8 atoms, 160 k-points, light settings) to 1.8 min (8 atoms, 504 k-points, spin-polarised) on 4 vCPUs (Intel Xeon), summing to 12 min.", "r²SCAN single point, 3 runs (spin-polarised): from 33 s (16 atoms, 90 k-points, light settings) to 38 s (16 atoms, 256 k-points) on 16 vCPUs (Intel Xeon), summing to 1.8 min.", "r²SCAN relaxation, 4 runs (spin-polarised): from 30 s (8 atoms, 192 k-points, 6 steps) to 2.6 min (32 atoms, 75 k-points, 6 steps) on 16 vCPUs (Intel Xeon), summing to 6.9 min.", "r²SCAN single point with band energies (16 atoms, 256 k-points, bands at 93 k-points, spin-polarised): 83 s on 16 vCPUs (Intel Xeon).", "r²SCAN single point with density of states (16 atoms, 64 k-points, 512-point k-mesh for the density of states, spin-polarised): 23 s on 16 vCPUs (Intel Xeon).", "r²SCAN+SOC single point with density of states, 3 runs (16 atoms, 64 k-points, 512-point k-mesh for the density of states): 5.1 to 7.4 min each on 16 vCPUs (Intel Xeon), summing to 18 min.", "Together these used 8.3 vCPU-hours."]}}